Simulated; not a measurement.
{"formula": "SrCo2SbF8", "space_group": "P-1", "property": "magnetic ground state among collinear orders", "method": {"name": "r²SCAN+U (U = 2.3 eV on Co)", "program": "dft", "known_error": "On oxides and halides with a U in our tests, it told rightly whether a magnet has a net moment or is an antiferromagnet in 158 of 184, missed measured ordered moments by 0.3 μB on average, and gave an order to 10 of 11 that really have none. Its competing phases and elements may have used one too. Put on one zero, their energies agreed within 0.13 meV per atom in nine of ten, but about one magnetic run in fifty ended in another state."}, "notes": ["The moments are spins alone, and a site's is that within a sphere whose radius is about 0.4 of its atom's shortest bond.", "The values with spin–orbit coupling rest on a further run, with no atom moved and the spins started along c. All the others leave it out."], "caution": "Some of these results are doubtful; see the notes after them.", "structure": {"cell": {"a": 4.02, "b": 5.385, "c": 7.757, "alpha": 83.99, "beta": 88.63, "gamma": 83.01}, "sites": [["Sr", "1a", 0, 0, 0], ["Co", "2i", 0.4627, 0.4656, 0.2243], ["Sb", "1b", 0, 0, 0.5], ["F", "2i", 0.0586, 0.7308, 0.7568], ["F", "2i", 0.0877, 0.752, 0.2844], ["F", "2i", 0.443, 0.2386, 0.4618], ["F", "2i", 0.4517, 0.2693, 0.9901]], "relaxed_in": "r²SCAN+U (U = 2.3 eV on Co)", "starting_structure": "a calculated one from the Alexandria database"}, "values": {"magnetic_order": "ferromagnetic", "kind_of_order_is_decided_in_this_method": false, "net_moment_μB_per_formula_unit": 5.0, "magnetisation_T": 0.35, "site_moments_μB": {"Co": 2.25}, "spin_polarisation_at_fermi_level_percent": -100, "whole_band_gap_of_the_insulating_spin_eV": 3.58, "with_spin_orbit": {"sizes_of_spin_moments_μB": {"Co": 2.25}, "net_spin_moment_μB_per_formula_unit": 5.0}, "without_it_on_the_same_k_points": {"sizes_of_spin_moments_μB": {"Co": 2.25}, "net_spin_moment_μB_per_formula_unit": 5.0}, "list_of_orders": [{"order": "parallel spins", "energy_meV_per_magnetic_atom": 0}, {"order": "spins opposed in all of the Co–Co pairs at 3.47 Å, none at 4.35 Å and none at 5.38 Å", "energy_meV_per_magnetic_atom": 0.5}, {"order": "spins opposed in none of the Co–Co pairs at 3.47 Å, none at 4.35 Å and all at 5.38 Å", "energy_meV_per_magnetic_atom": 0.8}, {"order": "spins opposed in none of the Co–Co pairs at 3.47 Å, all at 4.35 Å and all at 5.38 Å", "energy_meV_per_magnetic_atom": 1.1}]}, "ground_state": {"method": "r²SCAN+U", "program": "dft", "energy_above_hull_meV_per_atom": 281}, "notes_on_the_results": {"notes": ["By their coarse meshes of k-points, the list's energies can be several meV off.", "The polarisation is averaged over about 0.1 eV, and is negative since it favours the minority spin.", "The magnetic order is undecided, since the lowest states are too close to rank with confidence. One of them has opposed spins and no net moment, and the values are for another.", "This is the lowest state found from 18 collinear starts. The list's distances and energies, per Co, are from rougher runs with fewer k-points, on the structure relaxed from parallel spins. With the full k-points, and relaxed only where that promised a gain, the best other state lies 0.5 meV per Co higher. The list leaves out further states, from +1.2 up.", "The electrons with a U may settle in several states, and this is the lowest that a search found in this cell.", "The ground state's Fermi level lies about 0.2 eV above a gap of about 1.9 eV, with 1 electron between them for every 12 atoms, and about 0.2 eV below a gap of about 0.4 eV, with 1 hole between them for every 12 atoms. It is a half-metal, with its gap in the majority spin.", "The crystal comes out as a metal with its U, which suits insulators: a U favours moments, and an order of charges or orbitals that would open a gap can be missed."]}}